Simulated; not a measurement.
{"formula": "CoTi6N4", "space_group": "Cmcm", "property": "electric field gradients and quadrupole couplings", "method": {"name": "r²SCAN", "program": "dft", "known_error": "In our tests on 74 crystals, none a known magnet or with a U, 83 quadrupole couplings lay typically 10% from the measured ones, but small ones can be far off, and in four salts with nearly degenerate d orbitals Fe's Mössbauer splittings were mostly 1.6 to 3 times too large."}, "notes": ["The gradients are for atoms at rest. Vzz is the tensor's principal value of largest size. A coupling is the size of eQVzz/h, for the isotope's tabulated quadrupole moment Q (Stone, IAEA, INDC(NDS)-0833, 2021). A site's number counts its element's sites in the structure's order.", "The gradients are those of the magnetic state, whose order, uneven filling of the orbitals or slight distortion can give a site a gradient or an asymmetry that the structure's symmetry forbids. Where it makes a site's atoms differ, the largest is given. An NQR line leaves out the hyperfine field of that order, which would split it.", "The remaining notes are on the crystal's structure and ground state.", "r²SCAN can give a metal moments that are too large, or that the real one lacks, and can choose the wrong order."], "caution": "Some of these results are doubtful; see the notes after them.", "structure": {"cell": {"a": 2.998, "b": 10.122, "c": 15.763}, "sites": [["Co", "4c", 0, 0.1624, 0.25], ["Ti", "4a", 0, 0, 0], ["Ti", "4c", 0, 0.8453, 0.25], ["Ti", "8f", 0, 0.2762, 0.0802], ["Ti", "8f", 0, 0.4586, 0.6537], ["N", "8f", 0, 0.0925, 0.6214], ["N", "8f", 0, 0.3626, 0.54]], "relaxed_in": "r²SCAN", "starting_structure": "a calculated one from the Alexandria database"}, "values": {"sites": {"Co": {"Vzz_1e21_V_per_m2": 6.51, "asymmetry": 0.68, "Vzz_axis": "along a", "isotope": "59Co", "quadrupole_coupling_size_MHz": 66.1, "highest_NQR_line_MHz": 13.5}, "Ti1": {"Vzz_1e21_V_per_m2": -1.85, "asymmetry": 0.15, "isotope": "49Ti", "quadrupole_coupling_size_MHz": 11.0, "highest_NQR_line_MHz": 2.36}, "Ti2": {"Vzz_1e21_V_per_m2": -1.43, "asymmetry": 0.89, "isotope": "49Ti", "quadrupole_coupling_size_MHz": 8.54, "highest_NQR_line_MHz": 1.67}, "Ti3": {"Vzz_1e21_V_per_m2": -0.57, "asymmetry": 0.16, "isotope": "49Ti", "quadrupole_coupling_size_MHz": 3.43, "highest_NQR_line_MHz": 0.733}, "Ti4": {"Vzz_1e21_V_per_m2": -1.32, "asymmetry": 0.62, "isotope": "49Ti", "quadrupole_coupling_size_MHz": 7.86, "highest_NQR_line_MHz": 1.62}, "N1": {"Vzz_1e21_V_per_m2": -0.17, "asymmetry": 0.26, "isotope": "14N", "quadrupole_coupling_size_MHz": 0.085, "highest_NQR_line_MHz": 0.07}, "N2": {"Vzz_1e21_V_per_m2": -0.51, "asymmetry": 0.13, "isotope": "14N", "quadrupole_coupling_size_MHz": 0.25, "highest_NQR_line_MHz": 0.196}}}, "ground_state": {"method": "r²SCAN", "program": "dft", "energy_above_hull_meV_per_atom": 19, "magnetic_order": "ferromagnetic", "kind_of_order_is_decided_in_this_method": false}, "notes_on_the_results": {"notes": ["By Löwdin's projections, Co's d orbitals hold 7.87 electrons, and dxy + dx²−y² − (dxz + dyz)/2 − dz² is +0.10, with z along the axis of Vzz. These counts move charge from anions to cations, so they compare only between sites with like neighbours, and to about 0.03 electron. A positive imbalance makes Vzz more positive, but uneven p orbitals, which aren't counted, often outweigh it.", "At Ti1, Ti2, Ti3, Ti4, N1 and N2, a coarser mesh of k-points may change the gradient by up to a quarter, or by 0.04 × 10²¹ V/m² where it is small.", "Where the asymmetry is near 1, Vzz's sign and axis say little.", "The remaining notes are on the crystal's structure and ground state.", "The magnetic order is undecided, since the lowest states are too close to rank with confidence."]}, "run_times": {"this_property": ["r²SCAN single point with electric field gradients, 2 runs (22 atoms, spin-polarised): 2.3 min (480 k-points) and 3.7 min (768 k-points) on 16 vCPUs (AMD EPYC).", "r²SCAN single point (22 atoms, 432 k-points, spin-polarised): 2.1 min on 16 vCPUs (AMD EPYC).", "Together these used 2.1 vCPU-hours."]}}